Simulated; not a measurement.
{"formula": "Hf2NbZn2", "space_group": "C2/m", "property": "plasma frequency and Fermi velocity", "method": {"name": "r²SCAN", "program": "The DFT code and BoltzTraP2 26.3.1", "known_error": "In our tests on 28 metals, its plasma frequencies missed the measured ones by 13% in the median and were mostly too high, most of all in the magnets Fe and FeSn, at 1.7 and 2.6 times the measured."}, "notes": ["BoltzTraP2 interpolated the bands from 4629 irreducible k-points. The sums over the Fermi surface are at 300 K, without spin–orbit coupling. The plasma frequency is Drude's, unscreened. All electrons are taken to have one mean free path λ, which isn't calculated. Correlations that make electrons heavier are left out."], "caution": "The crystal's structure or ground state is in some doubt; see the notes after the results.", "structure": {"cell": {"a": 13.527, "b": 4.488, "c": 3.042, "beta": 102.96}, "sites": [["Hf", "4i", 0.3891, 0, 0.1849], ["Nb", "2a", 0, 0, 0], ["Zn", "4i", 0.1973, 0, 0.4661]], "relaxed_in": "r²SCAN", "starting_structure": "a calculated one from the Alexandria database"}, "values": {"plasma_frequency_eV": 3.34, "rms_fermi_velocity_1e5_m_per_s": 3.4, "resistivity_times_mean_free_path_1e-16_ohm_m2": 16.2, "lowest_plasma_frequency_eV": 2.75, "highest_plasma_frequency_eV": 3.81, "resistivity_times_mean_free_path_along_best_axis_1e-16_ohm_m2": 12.5, "resistivity_times_mean_free_path_along_worst_axis_1e-16_ohm_m2": 23.2}, "ground_state": {"method": "r²SCAN", "program": "dft", "energy_above_hull_meV_per_atom": 103, "magnetic_order": "none"}, "notes_on_the_results": {"notes": ["The plasma frequency is 3.81 eV along b, 3.38 at 3° from the normal to the ab plane and 2.75 at 3° from a, with a root mean square of 3.34. On their own k-mesh, these sums have 0.66 states per eV and atom at the Fermi level.", "The resistivity times λ is 12.5 × 10⁻¹⁶ Ω m² along b, 16.1 at 4° from the normal to the ab plane and 23.2 at 4° from a, with a harmonic mean of 16.2.", "The remaining notes are on the crystal's structure and ground state.", "Started from a learned potential's guess instead, DFT relaxes the crystal into another form, with space group Cmmm and 18.18 Å³ per atom, which is 38 meV per atom lower, and which the energy above the hull doesn't count."]}, "run_times": {"this_property": ["r²SCAN single point with band energies, 4 runs (5 atoms, 528 k-points): from 29 s (bands at 241 k-points) to 40 s (bands at 320 k-points) on 4 vCPUs (Intel Xeon), summing to 2.3 min.", "r²SCAN single point with band energies, 4 runs (5 atoms, 528 k-points): from 12 s (bands at 614 k-points) to 38 s (bands at 1,814 k-points) on 16 vCPUs (Intel Xeon), summing to 1.8 min.", "BoltzTraP2, band interpolation and Boltzmann transport, 3 runs (5 atoms, 4 bands): from 4 s (241 irreducible k-points) to 15 s (1,814 irreducible k-points) on 4 vCPUs (AMD EPYC), summing to 23 s.", "BoltzTraP2, band interpolation and Boltzmann transport (5 atoms, 4 bands, 4,629 irreducible k-points): 52 s on 32 vCPUs (AMD EPYC).", "Together these used 68 vCPU-minutes."]}}